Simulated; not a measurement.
{"formula": "La2Pd4ZnAl3", "space_group": "P-4m2", "property": "orbital make-up of the electronic states", "method": {"name": "r²SCAN, with Löwdin's projections of the states", "program": "our DFT code", "known_error": "In our tests on 61 crystals, our DFT code and VASP agreed within 0.05 eV on a centre and 1 point on a share nine times in ten, but another choice of orbitals often changes a share by 10 to 60% of itself, and typically moves a centre by 0.1 eV, or by 0.3 for an early metal's d and 0.7 for a metal's p."}, "notes": ["Our DFT code projects the states on free atoms' orbitals, made orthogonal by Löwdin's method, and our own script averages over energy, so counts and shares are approximate.", "A shell's centre is the mean energy of the middle 80% of its filled states, over all its element's atoms, and its marks are the means around their 10% and 90% points. Its count includes its share of the bonds, so a formally empty shell has one too.", "In our tests against measurement (in arXiv:1505.05245 and arXiv:2007.11150), r²SCAN put the d states of Zn and Cd 1.6 to 3.2 eV too high.", "Energies are from the Fermi level, and states are counted down to −12 eV, or −17 for La 5d, Zn 3d and Al 3p. A shell may have gaps between its marks, so its centre is a mean and needn't be a level. Weight in a distant band can pull a mark far out, and the centre too.", "Densities of states are of both spins, and are converged to about 5%, except beside narrow peaks and in dips. Those at the Fermi level are averaged over about 0.1 eV, so beside a steep edge they take in its tail.", "The rest of the states lies in shells that aren't named, such as most elements' outer s, or in no orbital, as between the atoms. Most metals' empty p shells aren't projected on, so their neighbours' counts and shares take in part of that weight.", "The d shell of La is wide enough to take in part of the neighbours' states, so its weight in the filled states and at the Fermi level can be too high.", "The f shell of La is empty in the free atom, so its count is mixed in from other states, and its weight in the filled states and at the Fermi level depends much on the projection."], "values": {"filled_shells": {"La 5d": {"electrons_per_atom": 2.1, "centre_eV": -2.36, "lower_mark_eV": -5.9, "upper_mark_eV": -0.2}, "La 4f": {"electrons_per_atom": 0.2, "centre_eV": -1.92, "lower_mark_eV": -4.7, "upper_mark_eV": -0.2}, "Pd 4d": {"electrons_per_atom": 9.3, "centre_eV": -3.56, "lower_mark_eV": -4.8, "upper_mark_eV": -2.5}, "Zn 3d": {"electrons_per_atom": 10.0, "centre_eV": -7.38, "lower_mark_eV": -7.5, "upper_mark_eV": -7.0}, "Al 3p": {"electrons_per_atom": 2.1, "centre_eV": -2.57, "lower_mark_eV": -5.2, "upper_mark_eV": -0.3}}, "states_at_the_fermi_level_per_eV_per_atom": 0.69, "mean_states_per_eV_per_atom_in_ranges_from_the_fermi_level": {"−1.5 to 0 eV": 0.46, "−0.3 to 0 eV": 0.66, "0 to 0.3 eV": 0.67, "0 to 1.5 eV": 0.56}, "shares_at_the_fermi_level_percent": {"Al 3p": 37, "La 5d": 34, "Pd 4d": 13, "La 4f": 3, "the rest": 14}, "states_at_the_fermi_level_per_eV_per_atom_of_its_element": {"La 5d": 1.16, "La 4f": 0.1, "Pd 4d": 0.22, "Zn 3d": 0.012, "Al 3p": 0.84}}, "structure": {"cell": {"a": 4.434, "c": 10.004}, "sites": [["La", "2g", 0, 0.5, 0.25], ["Pd", "1a", 0, 0, 0], ["Pd", "1b", 0.5, 0.5, 0], ["Pd", "2g", 0, 0.5, 0.6296], ["Zn", "1c", 0.5, 0.5, 0.5], ["Al", "1d", 0, 0, 0.5], ["Al", "2g", 0, 0.5, 0.8806]], "relaxed_in": "r²SCAN", "starting_structure": "a calculated one from the Alexandria database"}, "ground_state": {"method": "r²SCAN", "program": "our DFT code", "energy_above_hull_meV_per_atom": 13, "magnetic_order": "none"}, "notes_on_the_results": {"notes": ["Within 1.5 eV of the Fermi level the density of states, per eV and atom and averaged over about 0.1 eV, is highest (0.76) at +0.50 eV. It stays above half of that from −0.88 to +1.33 eV. Within 1.5 eV of the Fermi level it is lowest (0.24) at the lower end of that range."]}, "run_times": {"this_property": ["Our DFT code, r²SCAN single point with density of states (10 atoms, 256 k-points, 1,575-point k-mesh for the density of states): 30 s on 16 vCPUs (AMD EPYC)."]}}